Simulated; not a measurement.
{"formula": "C4O2SCl4", "space_group": "C2/c", "property": "orbital make-up of the electronic states", "method": {"name": "r²SCAN+rVV10, with Löwdin's projections of the states", "program": "our DFT code", "known_error": "In our tests on 61 crystals, our DFT code and VASP agreed within 0.05 eV on a centre and 1 point on a share nine times in ten, but another choice of orbitals often changes a share by 10 to 60% of itself, and typically moves a centre by 0.1 eV, or by 0.3 for an early metal's d and 0.7 for a metal's p."}, "notes": ["Our DFT code projects the states on free atoms' orbitals, made orthogonal by Löwdin's method, and our own script averages over energy, so counts and shares are approximate.", "A shell's centre is the mean energy of the middle 80% of its filled states, over all its element's atoms, and its marks are the means around their 10% and 90% points. Its count includes its share of the bonds, so a formally empty shell has one too.", "What a shell has below the lowest energy that is counted, as in the 2s bands of N, O and F, is left out, so its count can be short.", "Energies are from the valence-band top, and states are counted down to −12 eV. A shell may have gaps between its marks, so its centre is a mean and needn't be a level. Weight in a distant band can pull a mark far out, and the centre too.", "The shares of the highest filled and the lowest empty state are means over any states that are degenerate with them. Those within 0.3 eV can differ, since a flatter band nearby can outweigh that state.", "The rest of the states lies in shells that aren't named, such as most elements' outer s, or in no orbital, as between the atoms.", "The remaining notes are on the crystal's structure and ground state.", "In a crystal of molecules, the gap in r²SCAN+rVV10 was typically 35 to 45% narrower than by G₀W₀ in our tests."], "structure": {"cell": {"a": 18.113, "b": 7.782, "c": 11.605, "beta": 92.98}, "sites": [["C", "8f", 0.0972, 0.2269, 0.0377], ["C", "8f", 0.099, 0.0545, 0.0401], ["C", "8f", 0.1417, 0.0239, 0.4487], ["C", "8f", 0.1693, 0.0901, 0.8755], ["O", "8f", 0.0865, 0.368, 0.8318], ["O", "8f", 0.2055, 0.4054, 0.9433], ["S", "8f", 0.1418, 0.3011, 0.9135], ["Cl", "8f", 0.0522, 0.3676, 0.1179], ["Cl", "8f", 0.0542, 0.0698, 0.6338], ["Cl", "8f", 0.1561, 0.2379, 0.4439], ["Cl", "8f", 0.2282, 0.0602, 0.7703]], "relaxed_in": "r²SCAN+rVV10", "starting_structure": "a measured one from the Crystallography Open Database"}, "values": {"filled_shells": {"C 2p": {"electrons_per_atom": 2.4, "centre_eV": -5.44, "lower_mark_eV": -9.5, "upper_mark_eV": -0.8}, "O 2p": {"electrons_per_atom": 4.7, "centre_eV": -4.01, "lower_mark_eV": -7.3, "upper_mark_eV": -2.2}, "S 3p": {"electrons_per_atom": 1.6, "centre_eV": -7.62, "lower_mark_eV": -9.7, "upper_mark_eV": -4.6}, "Cl 3p": {"electrons_per_atom": 4.9, "centre_eV": -3.73, "lower_mark_eV": -7.1, "upper_mark_eV": -1.7}}, "shares_within_0.3_eV_of_the_valence_band_top_percent": {"C 2p": 55, "Cl 3p": 40, "O 2p": 3, "the rest": 2}, "shares_within_0.3_eV_of_the_conduction_band_bottom_percent": {"C 2p": 67, "Cl 3p": 14, "O 2p": 8, "S 3p": 4, "the rest": 6}, "shares_of_the_highest_filled_state_percent": {"C 2p": 55, "Cl 3p": 40, "O 2p": 3, "the rest": 1}, "shares_of_the_lowest_empty_state_percent": {"C 2p": 67, "Cl 3p": 14, "O 2p": 8, "S 3p": 5, "the rest": 6}}, "ground_state": {"method": "r²SCAN+rVV10", "program": "our DFT code", "energy_above_hull_meV_per_atom": 307, "magnetic_order": "none"}, "run_times": {"this_property": ["Our DFT code, r²SCAN+rVV10 single point with density of states (44 atoms, 48 k-points, 320-point k-mesh for the density of states): 3.4 min on 16 vCPUs (Intel Xeon)."]}}